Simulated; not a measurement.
{"formula": "Ga5As3S3", "space_group": "Pmm2", "property": "point defect", "of": {"defect": "F on S's site", "site": ["S", "1b", 0, 0.5, 0.7964]}, "method": {"name": "DD-RSH-CAM supercell at one k-point, with the atoms held where r²SCAN left them after a search in PBEsol, and corrected for its size", "program": "VASP 6.6.1, with our DFT code for the band gap and the permittivities, and pydefect 0.10.1 for the correction", "known_error": "Seventeen donors' levels were 0.19 eV from measured ones on average, but the six deeper than 0.1 eV were 0.4 off and the worst 1.7."}, "notes": ["Only the nearest neighbours are listed, so longer bonds may be left out.", "The remaining notes are on the crystal's structure and ground state.", "The gap in r²SCAN is typically 20 to 30% too narrow, by our tests."], "structure": {"cell": {"a": 3.884, "b": 11.606, "c": 5.577}, "sites": [["Ga", "1a", 0, 0, 0], ["Ga", "2g", 0, 0.3454, 0.0274], ["Ga", "2h", 0.5, 0.1748, 0.5042], ["As", "1c", 0.5, 0, 0.2597], ["As", "2g", 0, 0.1767, 0.7627], ["S", "1b", 0, 0.5, 0.7964], ["S", "2h", 0.5, 0.3401, 0.2738]], "relaxed_in": "r²SCAN", "starting_structure": "a calculated one, made by putting other elements into a structure from the Materials Project or the Crystallography Open Database and relaxing it with the learned potential PET-OMat"}, "values": {"host_band_gap_eV": 1.98, "stable_charges": [1, -1], "transition_levels": [{"charges": "+1/-1", "above_valence_band_eV": 1.72, "below_conduction_band_eV": 0.26}]}, "ground_state": {"method": "r²SCAN", "program": "our DFT code", "energy_above_hull_meV_per_atom": 20, "magnetic_order": "none"}, "notes_on_the_results": {"notes": ["Charges from +1 to −3 were calculated, in a supercell of 55 atoms whose images lie 9.6 Å apart. There, at one mean-value k-point, away from Γ, VASP relaxed 20 defect structures with PBEsol, and then, with r²SCAN, the best at each charge that the defect held. A relaxation stops, often at its first step in the second functional, once it is predicted to gain under 4 meV more in the first or 8 meV in the second, and that gain is counted. One that runs out of steps may have up to 50 meV left. The size correction (after Kumagai and Oba) uses a static permittivity of 10.2 to 12.7 by axis. Of two sites it is on the one that is lowest at a charge of +1, by 0.81 eV in PBEsol. Its other charges were started only there, and on another site its levels may differ.", "VASP then ran DD-RSH-CAM on five of the defect's structures and on the perfect cell, with the atoms held. Those are the states that were stable in r²SCAN or might become so, and the hybrid hasn't tested any other charge. The valence-band top is the perfect cell's highest level, moved by r²SCAN's step from its k-point to the true top, and the gap of 2.0 eV is DD-RSH-CAM's by our DFT code. DD-RSH-CAM's share of exact exchange falls from 100% at short range to 13% at long range, which is the inverse of the crystal's electronic permittivity, and is half way between at 0.4 Å.", "As the Fermi level rises through the gap, the defect's charge goes from +1 to −1. (+1/−1) lies 1.72 eV above the valence-band top and 0.26 eV below the conduction-band bottom. It takes more than one electron at once (negative U), and there the charge 0 lies 0.24 eV higher by a hydrogen-like estimate.", "Counting from the valence-band top, the study from r²SCAN's energies, in HSE06's gap of 1.7 eV, has (+1/−1) at 1.33 eV. That puts (+1/−1) 0.38 eV below HSE06's conduction-band bottom.", "At a charge of +1, it has 2 Ga at 1.96 Å, where S had 2 Ga at 2.21 Å, and lies 0.9 Å off the site. At a charge of −1, it has 1 Ga at 1.83 Å, where S had 2 Ga at 2.21 Å (of which 1 Ga is now 3.04 Å away), and lies 1.1 Å off the site."]}, "run_times": {"this_property": ["Our DFT code, r²SCAN DFPT permittivity and Born charges with their ground state (11 atoms, 100 k-points, further k-points of its own for the field's response): 81 s on 16 vCPUs (AMD EPYC).", "Our DFT code, RPA@r²SCAN dielectric matrix at one q-point with its ground state (11 atoms, 4 k-points, 1,049 empty bands, 150 eV screening cutoff): 67 s on 16 vCPUs (Intel Xeon).", "Our DFT code, DD-RSH-CAM single point (11 atoms, 64 k-points): 83 s on 16 vCPUs (AMD EPYC).", "Our DFT code, DD-RSH-CAM's screened stand-in single point with band energies (11 atoms, 64 k-points, bands at 4 k-points): 2.3 min on 16 vCPUs (AMD EPYC).", "Our DFT code, r²SCAN single point (11 atoms, 32 k-points): 12 s on 4 vCPUs (Intel Xeon).", "Our DFT code, HSE06 single point with band energies (11 atoms, 64 k-points, bands at 4 k-points): 1.8 min on 16 vCPUs (AMD EPYC).", "Our DFT code, r²SCAN single point with band energies (11 atoms, 72 k-points, bands at 4 k-points): 20 s on 4 vCPUs (Intel Xeon).", "Our DFT code, r²SCAN DFPT Γ-point phonons, permittivity and Born charges with their ground state (11 atoms, 100 k-points, further k-points of its own for the field's response): 2.2 min on 16 vCPUs (Intel Xeon).", "pydefect, finite-size charge corrections, 27 runs: 2 to 4 s each on 4 vCPUs (AMD EPYC), summing to 78 s.", "Its runs, timed or not, include those on the perfect crystal, and the semilocal search for the defect's structures."]}}